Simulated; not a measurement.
{"material": "amorphous Y₀.₅Zr₀.₅O₁.₂₇N₀.₃₂ on GaN", "family": "amorphous insulators on GaN and silicon carbide", "design": {"channel": "GaN", "host": "Zr", "guest": "Y", "share": 0.5, "nitrogen": 0.2}, "what": "one periodic stack of amorphous Y₀.₅Zr₀.₅O₁.₂₇N₀.₃₂ and GaN(0001), with two interfaces", "formula": "Ga120Y21Zr21H18N135O60", "method": "Quenched from the melt with the learned potential PET-MAD, and partly relaxed in r²SCAN with the channel's inner planes held. The barriers use this stack's line-up, HSE06 edges for the channel, and dielectric-dependent PBE0 edges for the vibrating glass. The channel is two mirrored halves, whose backs are capped with hydrogen and face each other across a gap.", "check_against_measurements": {"summary": "Barriers for holes were compared with 18 photoemission values from three groups, mostly of simple oxides on GaN. A change of insulator within one group's values was 0.63 eV off, against 1.03 eV for predicting no change, but among the metal oxides alone it was hardly better than predicting no change. Barriers for electrons failed the same check (1.6 eV off, no better than no change), and oxynitrides, the interface's own dipole and the other properties are unchecked.", "properties": {"barrier for holes": {"bar": "missed, with an error in a change of 0.63 eV, where 0.5 was allowed and predicting no change gives 1.03", "least_change_taken_as_resolved": "0.65 eV"}}, "failed": {"barrier for electrons": "an error in a change of 1.63 eV, against a bar of 0.50 and 1.60 for predicting no change"}}, "known_limit": "Against 12 measured cases on GaN and SiC, ten of this method's conduction edges were within about 0.8 eV, as often high as low. MgO's was about 3 eV too low, and that of an oxide of Al and Ti 1.5 eV too high. So a change in the barrier for electrons between insulators was no better than predicting none.", "caveats": ["By our own rule, a cell is partly crystallised if its cations' strongest Bragg peak is over half a perfect crystal's. Glassy ones have 0.15 to 0.4 of it, and some lie between.", "The hybrid's gaps of these glasses can miss those of real films by about 2 eV either way. Silica's is 9.9 eV against a measured 8.9 (Afanas'ev and Stesmans, 2000), and MgO's barriers on GaN are 2.3 eV for holes and 0.1 for electrons, against a measured 1.2 and 2.8 (Supardan and colleagues, 2019)."], "against_photoemission": "This very pair wasn't compared. In the check's ZrO₂ on GaN, the insulator's conduction edge over the channel's valence edge is 0.32 eV below one group's measured value, and the barrier for holes is 0.75 eV above one group's measured value. Nitrogen moves the valence edge, and this design may miss by another amount.", "quench_ps": 13.8, "partly_crystallised": false, "strongest_bragg_peak_of_the_cations": 0.215, "barriers_ev": {"electrons": 0.785, "holes": 0.562}, "r2scan_gap_at_one_k_point_ev": 2.072, "largest_force_left_ev_angstrom": 0.675, "structure_from_learned_potential": {"lattice_angstrom": [[9.567, 5.524, 0.0], [-9.567, 5.524, 0.0], [0.0, 0.0, 46.673]], "sites_fractional": [["Ga", 0.9915, 0.5018, 0.6018], ["Ga", 0.1617, 0.8361, 0.6015], ["Ga", 0.9871, 0.0038, 0.6034], ["Ga", 0.162, 0.3347, 0.6012], ["Ga", 0.326, 0.667, 0.6024], ["Ga", 0.3277, 0.17, 0.6022], ["Ga", 0.4974, 0.5027, 0.599], ["Ga", 0.6596, 0.8286, 0.5986], ["Ga", 0.4996, 0.9991, 0.603], ["Ga", 0.6561, 0.332, 0.5997], ["Ga", 0.8322, 0.6712, 0.5983], ["Ga", 0.8294, 0.1728, 0.5997], ["N", 0.1601, 0.6683, 0.5879], ["N", 0.3325, 0.0028, 0.5894], ["N", 0.1582, 0.1665, 0.5881], ["N", 0.3289, 0.5028, 0.5877], ["N", 0.4922, 0.8304, 0.5875], ["N", 0.4911, 0.3332, 0.5866], ["N", 0.6639, 0.6657, 0.5853], ["N", 0.8245, 0.0019, 0.5871], ["N", 0.6592, 0.1654, 0.5869], ["N", 0.8264, 0.5, 0.5868], ["N", 0.9991, 0.842, 0.5875], ["N", 0.9979, 0.3382, 0.5873], ["Ga", 0.1659, 0.6669, 0.546], ["Ga", 0.3338, 0.0007, 0.5465], ["Ga", 0.1654, 0.1663, 0.5461], ["Ga", 0.3324, 0.5006, 0.5456], ["Ga", 0.4984, 0.833, 0.5457], ["Ga", 0.4986, 0.3328, 0.5451], ["Ga", 0.6664, 0.6664, 0.5443], ["Ga", 0.8332, 0.0005, 0.5454], ["Ga", 0.6652, 0.1657, 0.5454], ["Ga", 0.8328, 0.4997, 0.5452], ["Ga", 0.0009, 0.8356, 0.5456], ["Ga", 0.0001, 0.3342, 0.5455], ["N", 0.0, 0.5, 0.5318], ["N", 0.1667, 0.8333, 0.5318], ["N", 0.0, 0.0, 0.5318], ["N", 0.1667, 0.3333, 0.5318], ["N", 0.3333, 0.6667, 0.5318], ["N", 0.3333, 0.1667, 0.5318], ["N", 0.5, 0.5, 0.5318], ["N", 0.6667, 0.8333, 0.5318], ["N", 0.5, 0.0, 0.5318], ["N", 0.6667, 0.3333, 0.5318], ["N", 0.8333, 0.6667, 0.5318], ["N", 0.8333, 0.1667, 0.5318], ["Ga", 0.0, 0.5, 0.4899], ["Ga", 0.1667, 0.8333, 0.4899], ["Ga", 0.0, 0.0, 0.4899], ["Ga", 0.1667, 0.3333, 0.4899], ["Ga", 0.3333, 0.6667, 0.4899], ["Ga", 0.3333, 0.1667, 0.4899], ["Ga", 0.5, 0.5, 0.4899], ["Ga", 0.6667, 0.8333, 0.4899], ["Ga", 0.5, 0.0, 0.4899], ["Ga", 0.6667, 0.3333, 0.4899], ["Ga", 0.8333, 0.6667, 0.4899], ["Ga", 0.8333, 0.1667, 0.4899], ["N", 0.1667, 0.6667, 0.4761], ["N", 0.3333, 1.0, 0.4761], ["N", 0.1667, 0.1667, 0.4761], ["N", 0.3333, 0.5, 0.4761], ["N", 0.5, 0.8333, 0.4761], ["N", 0.5, 0.3333, 0.4761], ["N", 0.6667, 0.6667, 0.4761], ["N", 0.8333, 1.0, 0.4761], ["N", 0.6667, 0.1667, 0.4761], ["N", 0.8333, 0.5, 0.4761], ["N", 0.0, 0.8333, 0.4761], ["N", 1.0, 0.3333, 0.4761], ["Ga", 0.1667, 0.6667, 0.4342], ["Ga", 0.3333, 1.0, 0.4342], ["Ga", 0.1667, 0.1667, 0.4342], ["Ga", 0.3333, 0.5, 0.4342], ["Ga", 0.5, 0.8333, 0.4342], ["Ga", 0.5, 0.3333, 0.4342], ["Ga", 0.6667, 0.6667, 0.4342], ["Ga", 0.8333, 1.0, 0.4342], ["Ga", 0.6667, 0.1667, 0.4342], ["Ga", 0.8333, 0.5, 0.4342], ["Ga", 0.0, 0.8333, 0.4342], ["Ga", 1.0, 0.3333, 0.4342], ["N", 0.0, 0.5, 0.4205], ["N", 0.1667, 0.8333, 0.4205], ["N", 0.0, 0.0, 0.4205], ["N", 0.1667, 0.3333, 0.4205], ["N", 0.3333, 0.6667, 0.4205], ["N", 0.3333, 0.1667, 0.4205], ["N", 0.5, 0.5, 0.4205], ["N", 0.6667, 0.8333, 0.4205], ["N", 0.5, 0.0, 0.4205], ["N", 0.6667, 0.3333, 0.4205], ["N", 0.8333, 0.6667, 0.4205], ["N", 0.8333, 0.1667, 0.4205], ["Ga", 0.0, 0.5, 0.3786], ["Ga", 0.1667, 0.8333, 0.3786], ["Ga", 0.0, 0.0, 0.3786], ["Ga", 0.1667, 0.3333, 0.3786], ["Ga", 0.3333, 0.6667, 0.3786], ["Ga", 0.3333, 0.1667, 0.3786], ["Ga", 0.5, 0.5, 0.3786], ["Ga", 0.6667, 0.8333, 0.3786], ["Ga", 0.5, 0.0, 0.3786], ["Ga", 0.6667, 0.3333, 0.3786], ["Ga", 0.8333, 0.6667, 0.3786], ["Ga", 0.8333, 0.1667, 0.3786], ["N", 0.1667, 0.6667, 0.3649], ["N", 0.3333, 1.0, 0.3649], ["N", 0.1667, 0.1667, 0.3649], ["N", 0.3333, 0.5, 0.3649], ["N", 0.5, 0.8333, 0.3649], ["N", 0.5, 0.3333, 0.3649], ["N", 0.6667, 0.6667, 0.3649], ["N", 0.8333, 1.0, 0.3649], ["N", 0.6667, 0.1667, 0.3649], ["N", 0.8333, 0.5, 0.3649], ["N", 0.0, 0.8333, 0.3649], ["N", 1.0, 0.3333, 0.3649], ["H", 0.3333, 1.0, 0.343], ["H", 0.1667, 0.1667, 0.343], ["H", 0.3333, 0.5, 0.343], ["H", 0.5, 0.8333, 0.343], ["H", 0.6667, 0.6667, 0.343], ["H", 0.6667, 0.1667, 0.343], ["H", 0.8333, 0.5, 0.343], ["H", 0.0, 0.8333, 0.343], ["H", 1.0, 0.3333, 0.343], ["Ga", 0.003, 0.4996, 0.9993], ["Ga", 0.171, 0.8347, 0.9975], ["Ga", 0.0074, 0.0035, 0.0042], ["Ga", 0.1723, 0.3344, 0.9971], ["Ga", 0.3376, 0.67, 0.9983], ["Ga", 0.3356, 0.1648, 0.0025], ["Ga", 0.5016, 0.5011, 0.0073], ["Ga", 0.668, 0.8347, 0.0002], ["Ga", 0.5065, 0.0012, 0.9985], ["Ga", 0.6694, 0.3387, 0.995], ["Ga", 0.838, 0.6692, 0.0019], ["Ga", 0.8418, 0.1682, 0.9996], ["N", 0.1701, 0.6683, 0.0127], ["N", 0.3374, 0.9973, 0.0136], ["N", 0.1735, 0.1733, 0.0153], ["N", 0.335, 0.5025, 0.0136], ["N", 0.5019, 0.8342, 0.0136], ["N", 0.5047, 0.3347, 0.0134], ["N", 0.6696, 0.668, 0.0145], ["N", 0.8356, 0.9998, 0.0143], ["N", 0.6718, 0.1716, 0.0121], ["N", 0.8345, 0.4987, 0.0129], ["N", 0.007, 0.8343, 0.0147], ["N", 0.0073, 0.3358, 0.013], ["Ga", 0.1671, 0.6673, 0.0548], ["Ga", 0.3336, 0.9981, 0.0554], ["Ga", 0.168, 0.1688, 0.0563], ["Ga", 0.3311, 0.5002, 0.0559], ["Ga", 0.4997, 0.8336, 0.0553], ["Ga", 0.5016, 0.332, 0.0561], ["Ga", 0.6686, 0.6686, 0.0567], ["Ga", 0.8331, 0.0005, 0.056], ["Ga", 0.6673, 0.1675, 0.0543], ["Ga", 0.8331, 0.4983, 0.0549], ["Ga", 0.0021, 0.8333, 0.0561], ["Ga", 0.0011, 0.3337, 0.055], ["N", 0.0, 0.5, 0.0694], ["N", 0.1667, 0.8333, 0.0694], ["N", 0.0, 0.0, 0.0694], ["N", 0.1667, 0.3333, 0.0694], ["N", 0.3333, 0.6667, 0.0694], ["N", 0.3333, 0.1667, 0.0694], ["N", 0.5, 0.5, 0.0694], ["N", 0.6667, 0.8333, 0.0694], ["N", 0.5, 0.0, 0.0694], ["N", 0.6667, 0.3333, 0.0694], ["N", 0.8333, 0.6667, 0.0694], ["N", 0.8333, 0.1667, 0.0694], ["Ga", 0.0, 0.5, 0.1113], ["Ga", 0.1667, 0.8333, 0.1113], ["Ga", 0.0, 0.0, 0.1113], ["Ga", 0.1667, 0.3333, 0.1113], ["Ga", 0.3333, 0.6667, 0.1113], ["Ga", 0.3333, 0.1667, 0.1113], ["Ga", 0.5, 0.5, 0.1113], ["Ga", 0.6667, 0.8333, 0.1113], ["Ga", 0.5, 0.0, 0.1113], ["Ga", 0.6667, 0.3333, 0.1113], ["Ga", 0.8333, 0.6667, 0.1113], ["Ga", 0.8333, 0.1667, 0.1113], ["N", 0.1667, 0.6667, 0.125], ["N", 0.3333, 1.0, 0.125], ["N", 0.1667, 0.1667, 0.125], ["N", 0.3333, 0.5, 0.125], ["N", 0.5, 0.8333, 0.125], ["N", 0.5, 0.3333, 0.125], ["N", 0.6667, 0.6667, 0.125], ["N", 0.8333, 1.0, 0.125], ["N", 0.6667, 0.1667, 0.125], ["N", 0.8333, 0.5, 0.125], ["N", 0.0, 0.8333, 0.125], ["N", 1.0, 0.3333, 0.125], ["Ga", 0.1667, 0.6667, 0.1669], ["Ga", 0.3333, 1.0, 0.1669], ["Ga", 0.1667, 0.1667, 0.1669], ["Ga", 0.3333, 0.5, 0.1669], ["Ga", 0.5, 0.8333, 0.1669], ["Ga", 0.5, 0.3333, 0.1669], ["Ga", 0.6667, 0.6667, 0.1669], ["Ga", 0.8333, 1.0, 0.1669], ["Ga", 0.6667, 0.1667, 0.1669], ["Ga", 0.8333, 0.5, 0.1669], ["Ga", 0.0, 0.8333, 0.1669], ["Ga", 1.0, 0.3333, 0.1669], ["N", 0.0, 0.5, 0.1807], ["N", 0.1667, 0.8333, 0.1807], ["N", 0.0, 0.0, 0.1807], ["N", 0.1667, 0.3333, 0.1807], ["N", 0.3333, 0.6667, 0.1807], ["N", 0.3333, 0.1667, 0.1807], ["N", 0.5, 0.5, 0.1807], ["N", 0.6667, 0.8333, 0.1807], ["N", 0.5, 0.0, 0.1807], ["N", 0.6667, 0.3333, 0.1807], ["N", 0.8333, 0.6667, 0.1807], ["N", 0.8333, 0.1667, 0.1807], ["Ga", 0.0, 0.5, 0.2226], ["Ga", 0.1667, 0.8333, 0.2226], ["Ga", 0.0, 0.0, 0.2226], ["Ga", 0.1667, 0.3333, 0.2226], ["Ga", 0.3333, 0.6667, 0.2226], ["Ga", 0.3333, 0.1667, 0.2226], ["Ga", 0.5, 0.5, 0.2226], ["Ga", 0.6667, 0.8333, 0.2226], ["Ga", 0.5, 0.0, 0.2226], ["Ga", 0.6667, 0.3333, 0.2226], ["Ga", 0.8333, 0.6667, 0.2226], ["Ga", 0.8333, 0.1667, 0.2226], ["N", 0.1667, 0.6667, 0.2363], ["N", 0.3333, 1.0, 0.2363], ["N", 0.1667, 0.1667, 0.2363], ["N", 0.3333, 0.5, 0.2363], ["N", 0.5, 0.8333, 0.2363], ["N", 0.5, 0.3333, 0.2363], ["N", 0.6667, 0.6667, 0.2363], ["N", 0.8333, 1.0, 0.2363], ["N", 0.6667, 0.1667, 0.2363], ["N", 0.8333, 0.5, 0.2363], ["N", 0.0, 0.8333, 0.2363], ["N", 1.0, 0.3333, 0.2363], ["H", 0.3333, 1.0, 0.2582], ["H", 0.1667, 0.1667, 0.2582], ["H", 0.3333, 0.5, 0.2582], ["H", 0.5, 0.8333, 0.2582], ["H", 0.6667, 0.6667, 0.2582], ["H", 0.6667, 0.1667, 0.2582], ["H", 0.8333, 0.5, 0.2582], ["H", 0.0, 0.8333, 0.2582], ["H", 1.0, 0.3333, 0.2582], ["Y", 0.134, 0.0132, 0.6652], ["Zr", 0.4578, 0.8999, 0.75], ["Zr", 0.3024, 0.6498, 0.7974], ["O", 0.6923, 0.15, 0.6907], ["Y", 0.858, 0.8751, 0.9383], ["O", 0.5338, 0.1196, 0.82], ["Zr", 0.9681, 0.397, 0.7913], ["Y", 0.4254, 0.5769, 0.8615], ["Y", 0.1242, 0.2677, 0.7277], ["Zr", 0.8475, 0.8622, 0.7217], ["O", 0.5074, 0.2621, 0.8641], ["O", 0.8974, 0.0771, 0.7171], ["O", 0.6345, 0.3124, 0.6384], ["O", 0.9591, 0.3679, 0.6945], ["O", 0.4371, 0.5812, 0.8095], ["O", 0.3274, 0.1546, 0.91], ["Zr", 0.1331, 0.488, 0.6656], ["O", 0.017, 0.1039, 0.8495], ["O", 0.6122, 0.3051, 0.7319], ["O", 0.0286, 0.0706, 0.9086], ["O", 0.4214, 0.9342, 0.9014], ["O", 0.1547, 0.8373, 0.6423], ["O", 0.1407, 0.6693, 0.6882], ["N", 0.6737, 0.7904, 0.6947], ["Zr", 0.7098, 0.5113, 0.7228], ["O", 0.441, 0.867, 0.794], ["Y", 0.3019, 0.9673, 0.809], ["O", 0.7704, 0.8998, 0.7993], ["Zr", 0.0653, 0.3069, 0.8448], ["O", 0.3053, 0.6897, 0.8413], ["N", 0.7161, 0.852, 0.8999], ["O", 0.1752, 0.3622, 0.6413], ["O", 0.6664, 0.8225, 0.9613], ["Zr", 0.4593, 0.6445, 0.7153], ["Y", 0.6534, 0.6766, 0.7942], ["O", 0.6685, 0.0261, 0.8537], ["Y", 0.5593, 0.3564, 0.9092], ["O", 0.5338, 0.3922, 0.7948], ["Zr", 0.7824, 0.3272, 0.6628], ["N", 0.6587, 0.3353, 0.9539], ["O", 0.344, 0.6609, 0.9589], ["Y", 0.8473, 0.065, 0.8839], ["N", 0.2604, 0.4843, 0.7009], ["Y", 0.3917, 0.1426, 0.7167], ["O", 0.8211, 0.1902, 0.6391], ["O", 0.3352, 0.6409, 0.8986], ["O", 0.8506, 0.1704, 0.96], ["Y", 0.3481, 0.3653, 0.6669], ["O", 0.0511, 0.5859, 0.9028], ["O", 0.9124, 0.5989, 0.7381], ["Y", 0.2422, 0.7542, 0.8778], ["Y", 0.2362, 0.1347, 0.8652], ["Y", 0.6955, 0.0434, 0.8081], ["N", 0.375, 0.0251, 0.7565], ["Y", 0.1785, 0.5009, 0.9329], ["O", 0.9267, 0.1992, 0.8089], ["Zr", 0.1726, 0.1638, 0.94], ["O", 0.6587, 0.0699, 0.7566], ["O", 0.845, 0.6984, 0.6378], ["N", 0.1051, 0.6221, 0.7807], ["O", 0.9157, 0.7488, 0.9083], ["O", 0.7663, 0.3361, 0.7961], ["Y", 0.738, 0.9913, 0.6626], ["N", 0.5148, 0.0007, 0.957], ["Y", 0.0134, 0.0303, 0.7976], ["Zr", 0.9767, 0.7168, 0.7772], ["O", 0.172, 0.2171, 0.7679], ["O", 0.8517, 0.69, 0.9629], ["Zr", 0.73, 0.6782, 0.8839], ["O", 0.3066, 0.9833, 0.6874], ["Zr", 0.9919, 0.6709, 0.939], ["O", 0.2706, 0.3549, 0.8526], ["O", 0.3014, 0.966, 0.8567], ["O", 0.1628, 0.4314, 0.8084], ["Zr", 0.3485, 0.0014, 0.9383], ["O", 0.6907, 0.6697, 0.7443], ["N", 0.5447, 0.5429, 0.9001], ["O", 0.2325, 0.188, 0.6999], ["O", 0.3056, 0.1819, 0.6411], ["O", 0.3279, 0.1449, 0.9633], ["N", 0.3808, 0.6708, 0.7533], ["Zr", 0.9708, 0.665, 0.6664], ["O", 0.2945, 0.663, 0.6427], ["Zr", 0.697, 0.1829, 0.9422], ["O", 0.528, 0.502, 0.6986], ["Zr", 0.5304, 0.0883, 0.8664], ["O", 0.9378, 0.4127, 0.8425], ["Y", 0.514, 0.798, 0.9286], ["O", 0.4374, 0.8262, 0.7051], ["N", 0.1925, 0.3372, 0.9568], ["Zr", 0.8892, 0.4079, 0.8836], ["O", 0.5099, 0.5156, 0.6389], ["O", 0.6493, 0.624, 0.8429], ["N", 0.9696, 0.501, 0.6426], ["O", 0.0125, 0.514, 0.9592], ["O", 0.6601, 0.8051, 0.6376], ["Y", 0.6847, 0.4338, 0.8318], ["Y", 0.0992, 0.5616, 0.7311], ["O", 0.9599, 0.8838, 0.7584], ["Zr", 0.8081, 0.1968, 0.7263], ["N", 0.7107, 0.217, 0.8974], ["Y", 0.3202, 0.3456, 0.8014], ["O", 0.0285, 0.0168, 0.9653], ["O", 0.0763, 0.8676, 0.8065], ["O", 0.5048, 0.9622, 0.6426], ["N", 0.1726, 0.8333, 0.9544], ["O", 0.0166, 0.3164, 0.8869], ["N", 0.9778, 0.3413, 0.7501], ["N", 0.7783, 0.5228, 0.6829], ["O", 0.8112, 0.6102, 0.8002], ["Y", 0.5659, 0.2292, 0.7769], ["O", 0.7647, 0.4943, 0.8777], ["Zr", 0.6731, 0.6535, 0.6628], ["Zr", 0.3413, 0.8431, 0.668], ["O", 0.9621, 0.0161, 0.6427], ["O", 0.2527, 0.1374, 0.8176], ["O", 0.9641, 0.8343, 0.6929]]}, "structure_after_r2scan": {"lattice_angstrom": [[9.567, 5.524, 0.0], [-9.567, 5.524, 0.0], [0.0, 0.0, 46.673]], "sites_fractional": [["Ga", 0.9967, 0.5003, 0.602], ["Ga", 0.1673, 0.8355, 0.602], ["Ga", 0.9938, 0.0044, 0.6023], ["Ga", 0.1677, 0.3367, 0.6009], ["Ga", 0.3321, 0.6706, 0.6028], ["Ga", 0.3316, 0.1689, 0.6012], ["Ga", 0.5013, 0.5046, 0.5982], ["Ga", 0.6643, 0.8322, 0.5991], ["Ga", 0.5008, 0.0012, 0.6035], ["Ga", 0.6624, 0.3331, 0.601], ["Ga", 0.8353, 0.6695, 0.5983], ["Ga", 0.8323, 0.1715, 0.5994], ["N", 0.1646, 0.6682, 0.5881], ["N", 0.3343, 0.0019, 0.5886], ["N", 0.1631, 0.168, 0.5876], ["N", 0.3335, 0.5059, 0.5873], ["N", 0.4973, 0.8338, 0.5879], ["N", 0.4974, 0.3346, 0.587], ["N", 0.6691, 0.6691, 0.5856], ["N", 0.8299, 0.0022, 0.5868], ["N", 0.6624, 0.1662, 0.5872], ["N", 0.8313, 0.4998, 0.587], ["N", 0.0027, 0.8403, 0.5878], ["N", 0.0016, 0.337, 0.5872], ["Ga", 0.1663, 0.6667, 0.5461], ["Ga", 0.334, 0.0001, 0.5463], ["Ga", 0.1658, 0.1667, 0.5459], ["Ga", 0.3327, 0.5011, 0.5455], ["Ga", 0.4988, 0.8334, 0.546], ["Ga", 0.4996, 0.3328, 0.5454], ["Ga", 0.6672, 0.6671, 0.5444], ["Ga", 0.8334, 0.0005, 0.5453], ["Ga", 0.6652, 0.1658, 0.5457], ["Ga", 0.8331, 0.4993, 0.5454], ["Ga", 0.0015, 0.8354, 0.5458], ["Ga", 0.0006, 0.3343, 0.5455], ["N", 0.0, 0.5, 0.5318], ["N", 0.1667, 0.8333, 0.5318], ["N", 0.0, 0.0, 0.5318], ["N", 0.1667, 0.3333, 0.5318], ["N", 0.3333, 0.6667, 0.5318], ["N", 0.3333, 0.1667, 0.5318], ["N", 0.5, 0.5, 0.5318], ["N", 0.6667, 0.8333, 0.5318], ["N", 0.5, 0.0, 0.5318], ["N", 0.6667, 0.3333, 0.5318], ["N", 0.8333, 0.6667, 0.5318], ["N", 0.8333, 0.1667, 0.5318], ["Ga", 0.0, 0.5, 0.4899], ["Ga", 0.1667, 0.8333, 0.4899], ["Ga", 0.0, 0.0, 0.4899], ["Ga", 0.1667, 0.3333, 0.4899], ["Ga", 0.3333, 0.6667, 0.4899], ["Ga", 0.3333, 0.1667, 0.4899], ["Ga", 0.5, 0.5, 0.4899], ["Ga", 0.6667, 0.8333, 0.4899], ["Ga", 0.5, 0.0, 0.4899], ["Ga", 0.6667, 0.3333, 0.4899], ["Ga", 0.8333, 0.6667, 0.4899], ["Ga", 0.8333, 0.1667, 0.4899], ["N", 0.1667, 0.6667, 0.4761], ["N", 0.3333, 1.0, 0.4761], ["N", 0.1667, 0.1667, 0.4761], ["N", 0.3333, 0.5, 0.4761], ["N", 0.5, 0.8333, 0.4761], ["N", 0.5, 0.3333, 0.4761], ["N", 0.6667, 0.6667, 0.4761], ["N", 0.8333, 1.0, 0.4761], ["N", 0.6667, 0.1667, 0.4761], ["N", 0.8333, 0.5, 0.4761], ["N", 0.0, 0.8333, 0.4761], ["N", 1.0, 0.3333, 0.4761], ["Ga", 0.1667, 0.6667, 0.4342], ["Ga", 0.3333, 1.0, 0.4342], ["Ga", 0.1667, 0.1667, 0.4342], ["Ga", 0.3333, 0.5, 0.4342], ["Ga", 0.5, 0.8333, 0.4342], ["Ga", 0.5, 0.3333, 0.4342], ["Ga", 0.6667, 0.6667, 0.4342], ["Ga", 0.8333, 1.0, 0.4342], ["Ga", 0.6667, 0.1667, 0.4342], ["Ga", 0.8333, 0.5, 0.4342], ["Ga", 0.0, 0.8333, 0.4342], ["Ga", 1.0, 0.3333, 0.4342], ["N", 0.0, 0.5, 0.4205], ["N", 0.1667, 0.8333, 0.4205], ["N", 0.0, 0.0, 0.4205], ["N", 0.1667, 0.3333, 0.4205], ["N", 0.3333, 0.6667, 0.4205], ["N", 0.3333, 0.1667, 0.4205], ["N", 0.5, 0.5, 0.4205], ["N", 0.6667, 0.8333, 0.4205], ["N", 0.5, 0.0, 0.4205], ["N", 0.6667, 0.3333, 0.4205], ["N", 0.8333, 0.6667, 0.4205], ["N", 0.8333, 0.1667, 0.4205], ["Ga", 0.0, 0.5, 0.3786], ["Ga", 0.1667, 0.8333, 0.3786], ["Ga", 0.0, 0.0, 0.3786], ["Ga", 0.1667, 0.3333, 0.3786], ["Ga", 0.3333, 0.6667, 0.3786], ["Ga", 0.3333, 0.1667, 0.3786], ["Ga", 0.5, 0.5, 0.3786], ["Ga", 0.6667, 0.8333, 0.3786], ["Ga", 0.5, 0.0, 0.3786], ["Ga", 0.6667, 0.3333, 0.3786], ["Ga", 0.8333, 0.6667, 0.3786], ["Ga", 0.8333, 0.1667, 0.3786], ["N", 0.1667, 0.6667, 0.3649], ["N", 0.3333, 1.0, 0.3649], ["N", 0.1667, 0.1667, 0.3649], ["N", 0.3333, 0.5, 0.3649], ["N", 0.5, 0.8333, 0.3649], ["N", 0.5, 0.3333, 0.3649], ["N", 0.6667, 0.6667, 0.3649], ["N", 0.8333, 1.0, 0.3649], ["N", 0.6667, 0.1667, 0.3649], ["N", 0.8333, 0.5, 0.3649], ["N", 0.0, 0.8333, 0.3649], ["N", 1.0, 0.3333, 0.3649], ["H", 0.3333, 1.0, 0.343], ["H", 0.1667, 0.1667, 0.343], ["H", 0.3333, 0.5, 0.343], ["H", 0.5, 0.8333, 0.343], ["H", 0.6667, 0.6667, 0.343], ["H", 0.6667, 0.1667, 0.343], ["H", 0.8333, 0.5, 0.343], ["H", 0.0, 0.8333, 0.343], ["H", 1.0, 0.3333, 0.343], ["Ga", 0.0021, 0.4971, 0.9998], ["Ga", 0.1685, 0.8311, 0.9975], ["Ga", 0.0056, 0.0007, 0.0044], ["Ga", 0.1719, 0.3319, 0.9973], ["Ga", 0.3364, 0.6675, 0.9986], ["Ga", 0.3343, 0.1619, 0.0024], ["Ga", 0.5005, 0.4992, 0.0065], ["Ga", 0.6671, 0.8327, 0.0003], ["Ga", 0.5048, 0.9982, 0.9985], ["Ga", 0.669, 0.337, 0.9952], ["Ga", 0.8369, 0.6665, 0.0024], ["Ga", 0.8413, 0.1662, 1.0], ["N", 0.1691, 0.6661, 0.0129], ["N", 0.3358, 0.9944, 0.0137], ["N", 0.1725, 0.1702, 0.0153], ["N", 0.3344, 0.5005, 0.0138], ["N", 0.5012, 0.8319, 0.0138], ["N", 0.5032, 0.3326, 0.0133], ["N", 0.6686, 0.6657, 0.0145], ["N", 0.8346, 0.9977, 0.0146], ["N", 0.671, 0.1693, 0.0122], ["N", 0.8341, 0.4967, 0.0133], ["N", 0.0058, 0.8321, 0.0149], ["N", 0.0068, 0.3336, 0.0133], ["Ga", 0.167, 0.6672, 0.0548], ["Ga", 0.3333, 0.9976, 0.0553], ["Ga", 0.1678, 0.1685, 0.0563], ["Ga", 0.3312, 0.5, 0.0558], ["Ga", 0.4995, 0.8334, 0.0552], ["Ga", 0.5014, 0.3319, 0.0559], ["Ga", 0.6681, 0.6682, 0.0566], ["Ga", 0.8328, 0.0002, 0.056], ["Ga", 0.667, 0.1671, 0.0543], ["Ga", 0.833, 0.498, 0.0551], ["Ga", 0.002, 0.8331, 0.0561], ["Ga", 0.001, 0.3334, 0.055], ["N", 0.0, 0.5, 0.0694], ["N", 0.1667, 0.8333, 0.0694], ["N", 0.0, 0.0, 0.0694], ["N", 0.1667, 0.3333, 0.0694], ["N", 0.3333, 0.6667, 0.0694], ["N", 0.3333, 0.1667, 0.0694], ["N", 0.5, 0.5, 0.0694], ["N", 0.6667, 0.8333, 0.0694], ["N", 0.5, 0.0, 0.0694], ["N", 0.6667, 0.3333, 0.0694], ["N", 0.8333, 0.6667, 0.0694], ["N", 0.8333, 0.1667, 0.0694], ["Ga", 0.0, 0.5, 0.1113], ["Ga", 0.1667, 0.8333, 0.1113], ["Ga", 0.0, 0.0, 0.1113], ["Ga", 0.1667, 0.3333, 0.1113], ["Ga", 0.3333, 0.6667, 0.1113], ["Ga", 0.3333, 0.1667, 0.1113], ["Ga", 0.5, 0.5, 0.1113], ["Ga", 0.6667, 0.8333, 0.1113], ["Ga", 0.5, 0.0, 0.1113], ["Ga", 0.6667, 0.3333, 0.1113], ["Ga", 0.8333, 0.6667, 0.1113], ["Ga", 0.8333, 0.1667, 0.1113], ["N", 0.1667, 0.6667, 0.125], ["N", 0.3333, 1.0, 0.125], ["N", 0.1667, 0.1667, 0.125], ["N", 0.3333, 0.5, 0.125], ["N", 0.5, 0.8333, 0.125], ["N", 0.5, 0.3333, 0.125], ["N", 0.6667, 0.6667, 0.125], ["N", 0.8333, 1.0, 0.125], ["N", 0.6667, 0.1667, 0.125], ["N", 0.8333, 0.5, 0.125], ["N", 0.0, 0.8333, 0.125], ["N", 1.0, 0.3333, 0.125], ["Ga", 0.1667, 0.6667, 0.1669], ["Ga", 0.3333, 1.0, 0.1669], ["Ga", 0.1667, 0.1667, 0.1669], ["Ga", 0.3333, 0.5, 0.1669], ["Ga", 0.5, 0.8333, 0.1669], ["Ga", 0.5, 0.3333, 0.1669], ["Ga", 0.6667, 0.6667, 0.1669], ["Ga", 0.8333, 1.0, 0.1669], ["Ga", 0.6667, 0.1667, 0.1669], ["Ga", 0.8333, 0.5, 0.1669], ["Ga", 0.0, 0.8333, 0.1669], ["Ga", 1.0, 0.3333, 0.1669], ["N", 0.0, 0.5, 0.1807], ["N", 0.1667, 0.8333, 0.1807], ["N", 0.0, 0.0, 0.1807], ["N", 0.1667, 0.3333, 0.1807], ["N", 0.3333, 0.6667, 0.1807], ["N", 0.3333, 0.1667, 0.1807], ["N", 0.5, 0.5, 0.1807], ["N", 0.6667, 0.8333, 0.1807], ["N", 0.5, 0.0, 0.1807], ["N", 0.6667, 0.3333, 0.1807], ["N", 0.8333, 0.6667, 0.1807], ["N", 0.8333, 0.1667, 0.1807], ["Ga", 0.0, 0.5, 0.2226], ["Ga", 0.1667, 0.8333, 0.2226], ["Ga", 0.0, 0.0, 0.2226], ["Ga", 0.1667, 0.3333, 0.2226], ["Ga", 0.3333, 0.6667, 0.2226], ["Ga", 0.3333, 0.1667, 0.2226], ["Ga", 0.5, 0.5, 0.2226], ["Ga", 0.6667, 0.8333, 0.2226], ["Ga", 0.5, 0.0, 0.2226], ["Ga", 0.6667, 0.3333, 0.2226], ["Ga", 0.8333, 0.6667, 0.2226], ["Ga", 0.8333, 0.1667, 0.2226], ["N", 0.1667, 0.6667, 0.2363], ["N", 0.3333, 1.0, 0.2363], ["N", 0.1667, 0.1667, 0.2363], ["N", 0.3333, 0.5, 0.2363], ["N", 0.5, 0.8333, 0.2363], ["N", 0.5, 0.3333, 0.2363], ["N", 0.6667, 0.6667, 0.2363], ["N", 0.8333, 1.0, 0.2363], ["N", 0.6667, 0.1667, 0.2363], ["N", 0.8333, 0.5, 0.2363], ["N", 0.0, 0.8333, 0.2363], ["N", 1.0, 0.3333, 0.2363], ["H", 0.3333, 1.0, 0.2582], ["H", 0.1667, 0.1667, 0.2582], ["H", 0.3333, 0.5, 0.2582], ["H", 0.5, 0.8333, 0.2582], ["H", 0.6667, 0.6667, 0.2582], ["H", 0.6667, 0.1667, 0.2582], ["H", 0.8333, 0.5, 0.2582], ["H", 0.0, 0.8333, 0.2582], ["H", 1.0, 0.3333, 0.2582], ["Y", 0.1448, 0.0093, 0.6651], ["Zr", 0.44, 0.8806, 0.7521], ["Zr", 0.2916, 0.6268, 0.7973], ["O", 0.7235, 0.1446, 0.6924], ["Y", 0.855, 0.8647, 0.9383], ["O", 0.5234, 0.106, 0.821], ["Zr", 0.9552, 0.3737, 0.7908], ["Y", 0.4116, 0.5533, 0.8619], ["Y", 0.135, 0.2905, 0.7222], ["Zr", 0.8538, 0.8381, 0.7237], ["O", 0.496, 0.2503, 0.8646], ["O", 0.9073, 0.0515, 0.7196], ["O", 0.658, 0.3196, 0.64], ["O", 0.0, 0.361, 0.6931], ["O", 0.4157, 0.5502, 0.8116], ["O", 0.321, 0.1425, 0.9103], ["Zr", 0.1639, 0.4991, 0.6655], ["O", 0.9976, 0.0797, 0.8512], ["O", 0.5611, 0.2868, 0.7328], ["O", 0.0256, 0.0607, 0.909], ["O", 0.4139, 0.9213, 0.902], ["O", 0.1623, 0.8339, 0.6429], ["O", 0.1483, 0.6668, 0.6895], ["N", 0.6891, 0.7922, 0.6956], ["Zr", 0.6884, 0.4864, 0.7216], ["O", 0.4205, 0.8449, 0.7969], ["Y", 0.2888, 0.9515, 0.8101], ["O", 0.7431, 0.8674, 0.8029], ["Zr", 0.0519, 0.2854, 0.8443], ["O", 0.282, 0.658, 0.8413], ["N", 0.7102, 0.8407, 0.9007], ["O", 0.1938, 0.3675, 0.6404], ["O", 0.6651, 0.8188, 0.9616], ["Zr", 0.481, 0.6488, 0.7173], ["Y", 0.6238, 0.6468, 0.7928], ["O", 0.6558, 0.0119, 0.8555], ["Y", 0.553, 0.3452, 0.9099], ["O", 0.522, 0.3745, 0.7961], ["Zr", 0.8026, 0.3221, 0.664], ["N", 0.6574, 0.3308, 0.9544], ["O", 0.3398, 0.656, 0.9594], ["Y", 0.8359, 0.053, 0.8853], ["N", 0.2964, 0.4895, 0.6982], ["Y", 0.3309, 0.1294, 0.7273], ["O", 0.8288, 0.1801, 0.6387], ["O", 0.3308, 0.6305, 0.899], ["O", 0.8475, 0.1659, 0.9605], ["Y", 0.3645, 0.3598, 0.6657], ["O", 0.0452, 0.5735, 0.9031], ["O", 0.8846, 0.5988, 0.7416], ["Y", 0.2356, 0.739, 0.8777], ["Y", 0.2232, 0.1192, 0.8665], ["Y", 0.6722, 0.0146, 0.8102], ["N", 0.355, 0.0025, 0.7616], ["Y", 0.1768, 0.4944, 0.9335], ["O", 0.9093, 0.169, 0.8082], ["Zr", 0.168, 0.1559, 0.9404], ["O", 0.6414, 0.048, 0.7594], ["O", 0.844, 0.682, 0.6383], ["N", 0.0902, 0.595, 0.7784], ["O", 0.9057, 0.7332, 0.9086], ["O", 0.759, 0.329, 0.7963], ["Y", 0.7875, 0.0019, 0.6647], ["N", 0.5099, 0.9951, 0.9573], ["Y", 0.9746, 0.981, 0.8062], ["Zr", 0.9646, 0.6954, 0.7817], ["O", 0.2511, 0.249, 0.7544], ["O", 0.8496, 0.6825, 0.9635], ["Zr", 0.7178, 0.6636, 0.8846], ["O", 0.3044, 0.9848, 0.6922], ["Zr", 0.9857, 0.6597, 0.9392], ["O", 0.2531, 0.3324, 0.8536], ["O", 0.2928, 0.9552, 0.858], ["O", 0.1471, 0.4012, 0.8062], ["Zr", 0.3418, 0.9908, 0.9383], ["O", 0.6654, 0.6473, 0.743], ["N", 0.5368, 0.5293, 0.9017], ["O", 0.2135, 0.1842, 0.6954], ["O", 0.3138, 0.1742, 0.64], ["O", 0.3226, 0.1363, 0.9635], ["N", 0.4099, 0.6665, 0.7574], ["Zr", 0.9783, 0.6558, 0.6659], ["O", 0.3122, 0.6759, 0.6431], ["Zr", 0.6926, 0.1764, 0.9428], ["O", 0.5552, 0.507, 0.6939], ["Zr", 0.519, 0.0764, 0.8673], ["O", 0.9288, 0.3915, 0.8421], ["Y", 0.5105, 0.7887, 0.9285], ["O", 0.4425, 0.8221, 0.7081], ["N", 0.1929, 0.3316, 0.9573], ["Zr", 0.8839, 0.3962, 0.8833], ["O", 0.5181, 0.5221, 0.6376], ["O", 0.6296, 0.6042, 0.8443], ["N", 0.9849, 0.4965, 0.6428], ["O", 0.0104, 0.5069, 0.9599], ["O", 0.6721, 0.8174, 0.6384], ["Y", 0.6689, 0.4187, 0.8329], ["Y", 0.0387, 0.5366, 0.7284], ["O", 0.9507, 0.8649, 0.7633], ["Zr", 0.7992, 0.1466, 0.7301], ["N", 0.703, 0.2068, 0.8981], ["Y", 0.3065, 0.3219, 0.7985], ["O", 0.0229, 0.0105, 0.9657], ["O", 0.0591, 0.8353, 0.8133], ["O", 0.49, 0.9728, 0.6428], ["N", 0.1656, 0.8255, 0.9548], ["O", 0.0068, 0.3009, 0.8865], ["N", 0.9542, 0.3184, 0.7492], ["N", 0.8139, 0.4983, 0.6884], ["O", 0.7928, 0.5969, 0.8023], ["Y", 0.5593, 0.2139, 0.7776], ["O", 0.7585, 0.4823, 0.8779], ["Zr", 0.6783, 0.6626, 0.6614], ["Zr", 0.3491, 0.8544, 0.671], ["O", 0.9724, 0.0109, 0.642], ["O", 0.2201, 0.114, 0.8163], ["O", 0.9688, 0.8222, 0.6928]]}, "definitions": "The barrier for holes is the channel's valence edge less the insulator's, and that for electrons is the insulator's conduction edge less the channel's. By our own rule, the glass's valence edge passes over one filled level for every 20 anions, which in oxides usually puts it 0.2 to 0.7 eV under the highest, and with nitrogen can put it further. Its conduction edge passes over up to as many empty levels that are spread over fewer than ten atoms.", "run_times": ["r²SCAN and HSE06 on the channel's crystal (4 atoms): 11 s on 16 vCPUs (Intel Xeon).", "melt, quench and vibrations of the glass with PET-MAD, 6 runs (99 atoms): 1,512 to 1,624 s each on 4 vCPUs (AMD EPYC).", "r²SCAN relaxation of the glass in the DFT code, 6 runs (99 atoms): 198 to 818 s each on 16 vCPUs (AMD EPYC, Intel Xeon).", "levels of the glass in the DFT code, once with HSE06 and twice with dielectric-dependent PBE0, 6 runs (99 atoms): 198 to 499 s each on 16 vCPUs (AMD EPYC, Intel Xeon).", "melt and quench of the insulator on the channel with PET-MAD, 10 runs (285 atoms): 1,061 to 1,895 s each on 16 vCPUs (AMD EPYC).", "r²SCAN relaxation of the stack in the DFT code, 10 runs (375 atoms): 337 to 793 s each on 16 vCPUs (AMD EPYC, Intel Xeon)."]}